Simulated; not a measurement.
{"formula": "Ca(OH)Cl", "space_group": "P6_3mc", "property": "point defect", "of": {"defect": "Mn on Ca's site"}, "method": {"name": "r²SCAN supercell at one k-point, searched from several starting structures in PBEsol, corrected for its size, and set against HSE06's band edges", "program": "VASP 6.6.1, with our DFT code for the band edges and the permittivity, and pydefect 0.10.1 for the correction", "known_error": "Twenty-nine levels of Ti to Cu, nearly all in tetrahedral semiconductors, were 0.2 eV from measured ones on average, but both in gaps of over 3.5 eV were 0.8 too high; formation energies were 0.5 eV off for Schottky and Frenkel pairs, nearly all in halides, and a like calculation of neutral oxygen vacancies was 0.8 eV off."}, "notes": ["Charges from +3 to −3 were calculated, in a supercell of 56 atoms whose images lie 10.2 Å apart. There, at one mean-value k-point, away from Γ, VASP relaxed 45 defect structures with PBEsol, and then, with r²SCAN, the best at each charge that the defect held. A relaxation stops, often at its first step in the second functional, once it is predicted to gain under 4 meV more in the first or 8 meV in the second, and that gain is counted. One that runs out of steps may have up to 50 meV left. The size correction (after Kumagai and Oba) uses a static permittivity of 6.2 to 7.0 by axis.", "The remaining notes are on the crystal's structure and ground state.", "The gap in r²SCAN is typically 20 to 30% too narrow, by our tests."], "caution": "Some of these results are doubtful; see the notes after them.", "structure": {"cell": {"a": 3.866, "c": 9.81}, "sites": [["Ca", "2b", "1/3", "2/3", 0], ["O", "2a", 0, 0, 0.0667], ["H", "2a", 0, 0, 0.1652], ["Cl", "2b", "1/3", "2/3", 0.3164]], "relaxed_in": "r²SCAN", "starting_structure": "a calculated one from the Materials Project"}, "values": {"host_band_gap_eV": 6.89, "stable_charges": [2, 1, 0, -3], "transition_levels": [{"charges": "+2/+1", "above_valence_band_eV": 1.18, "below_conduction_band_eV": 5.71}, {"charges": "+1/0", "above_valence_band_eV": 2.15, "below_conduction_band_eV": 4.74}, {"charges": "0/-3", "above_valence_band_eV": 6.44, "below_conduction_band_eV": 0.45}], "formation_energy_with_fermi_level_at_valence_band_top_eV": {"+2": -3.0, "+1": -1.82, "0": 0.34, "-1": 7.02, "-2": 13.52, "-3": 19.66}, "formation_energy_with_fermi_level_in_mid_gap_eV": 0.34, "growth_for_these_energies": {"favours_the_defect": "most", "chemical_potentials_from_elements_at_0_K_eV": {"Mn": -2.42, "Ca": -5.46}, "in_equilibrium_with": ["H₂ gas at 1000 K and 1 bar", "solid CaCl₂ from the Materials Project", "solid MnO(OH) from the Materials Project"]}, "unpaired_electrons": {"+2": 3, "+1": 4, "0": 5, "-3": 4}, "capture_of_a_carrier": {"charge_before": 1, "captures": "electron", "zero_phonon_line_eV": 4.74, "relaxation_energy_eV": 1.54, "mean_phonon_energy_meV": 57, "huang_rhys_factor": 26.9, "classical_barrier_to_nonradiative_capture_eV": 1.66, "emission_peak_if_radiative_eV": 3.2, "emission_width_at_300_K_eV": 0.78}}, "ground_state": {"method": "r²SCAN", "program": "our DFT code", "energy_above_hull_meV_per_atom": 0, "magnetic_order": "none"}, "notes_on_the_results": {"notes": ["Aligned by the mean electrostatic potential, HSE06's valence-band top lies 0.62 eV below r²SCAN's, and its conduction-band bottom 0.17 eV above r²SCAN's, whose gap is 6.11 eV with the supercell's settings. Unless it is said below, a deep level stays put while those edges move, so its depth changes by that edge's shift.", "The level (0/−3) takes more than one electron at once (negative U), and there the charge −1 lies 0.24 eV higher and −2 lies 0.30 eV higher.", "At a charge of +2, with three unpaired electrons and 96% of the atoms' spin on one Mn, it has 3 O at 1.88 Å, 3 H at 2.38 Å and 3 Cl at 2.37 Å, where Ca had 3 O at 2.33 Å, 3 H at 2.76 Å and 4 Cl at 2.87 to 3.10 Å (of which 1 Cl is now 3.61 Å away), and lies 0.4 Å off the site, and 3 H atoms have moved 0.8 Å towards the defect's site. At a charge of +1, with four unpaired electrons and 94% of the atoms' spin on one Mn, it has 3 O at 1.94 to 2.14 Å, 3 H at 2.41 to 2.60 Å and 3 Cl at 2.41 to 2.75 Å, where Ca had 3 O at 2.33 Å, 3 H at 2.76 Å and 4 Cl at 2.87 to 3.10 Å (of which 1 Cl is now 3.57 Å away), and lies 0.3 Å off the site, and 2 H atoms have moved 0.7 Å towards the defect's site. At a charge of 0, with five unpaired electrons and 97% of the atoms' spin on one Mn, it has 3 O at 2.16 Å, 3 H at 2.58 Å and 3 Cl at 2.73 Å, where Ca had 3 O at 2.33 Å, 3 H at 2.76 Å and 4 Cl at 2.87 to 3.10 Å (of which 1 Cl is now 3.42 Å away). At a charge of −3, with four unpaired electrons and 96% of the atoms' spin on one Mn, it has 2 H at 1.89 to 2.95 Å, 2 O at 2.01 to 2.52 Å and 2 Cl at 2.49 Å, where Ca had 3 O at 2.33 Å, 3 H at 2.76 Å and 4 Cl at 2.87 to 3.10 Å (of which 2 O are now 4.77 Å away, 2 H are now 5.03 to 5.07 Å away and 2 Cl are now 4.04 to 5.67 Å away), and lies 2.9 Å off the site, and one H atom has moved 2.1 Å off its site.", "At a charge of +1 the defect can capture an electron from the conduction-band bottom, which frees 4.74 eV. The atoms then move, by 3.3 amu^½ Å in mass-weighted distance, and give 1.54 eV to phonons, so the emission peaks at 3.20 eV. Of that relaxation, 0.41 eV is the correction for the cell's size, mostly for the ions' polarisation beyond it. The motion and its forces are only those within the cell. By the forces that set off that motion, the phonons' mean energy is 57 meV, and so the Huang–Rhys factor is 27. That makes the band 0.70 eV wide at half its height in the cold, and 0.78 eV at 300 K. The two states' parabolas cross 1.7 eV up, which is the classical barrier to capture without light. Any error in HSE06's gap passes into these energies. Stiff modes rule the phonons' mean energy, so the Huang–Rhys factor is a lower bound. This isn't the light of a transition within Mn's own d or f shells, which wasn't calculated. The electron is taken from its band's edge, though by this method it first traps itself in this crystal, by perhaps 0.22 eV, which would lower the zero-phonon line by as much. In our tests in GaN, this method's emission peaks were 0.15 to 0.9 eV too low.", "At a charge of −3 at least one starting structure didn't settle, or rearranged the whole cell, and is left out. Where Mn has a partly filled d or f shell, its levels are less sure, since r²SCAN misplaces such a shell.", "With the Fermi level at the valence-band top, the formation energy is 0.06 eV at a charge of +3. By these runs that charge is never stable, and in a larger cell the defect may not keep it.", "Cl₂, H₂ and O₂ are taken as no richer than at 1000 K and 1 bar, and all else is at 0 K. Elemental Mn is taken as antiferromagnetic, body-centred cubic δ-Mn. That came out below α-Mn, the real form at room temperature, in the collinear magnetic orders that we calculated. With the Fermi level less than 1.82 eV above the valence-band top, or less than 0.34 eV below the conduction-band bottom, its energy is below zero, so it would form until it had pushed the Fermi level back.", "The size correction reaches 2.1 eV, so the energy at a charge of −3 is less sure. At a charge of −3 it has moved so far that it is really an interstitial beside a vacancy. Only the nearest neighbours are listed, so longer bonds may be left out. HSE06 often makes so wide a gap too narrow, by a few tenths of an eV or, in the widest, by over 2 eV, so levels may lie further from one edge or both than is given, and one just inside the true gap may be missed. The edges' error also passes into the formation energies of charged states, and of those with a shallow or localised carrier."]}, "run_times": {"this_property": ["Our DFT code, r²SCAN single point (8 atoms, 108 k-points): 7 s on 4 vCPUs (Intel Xeon).", "Our DFT code, HSE06 single point with band energies (8 atoms, 50 k-points, bands at 1 k-point): 7 s on 16 vCPUs (AMD EPYC).", "Our DFT code, r²SCAN single point with band energies (8 atoms, 192 k-points, bands at 4 k-points): 8 s on 4 vCPUs (Intel Xeon).", "Our DFT code, r²SCAN DFPT Γ-point phonons, permittivity and Born charges with their ground state (8 atoms, 108 k-points, further k-points of its own for the field's response): 23 s on 4 vCPUs (AMD EPYC).", "pydefect, finite-size charge corrections, 49 runs: 1 to 3 s each on 4 vCPUs (AMD EPYC), summing to 84 s.", "Its runs, timed or not, include those on the perfect crystal, and any on an element, but not those behind its hull of competing phases."]}}